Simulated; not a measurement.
{"formula": "Ag2AuGa8", "space_group": "C2/m", "property": "optical response and colour of a metal", "method": {"name": "r²SCAN", "program": "dft", "known_error": "In our tests on 21 metals, its reflectance near 633 nm missed the measured one by 4 percentage points in the median, but by 19 to 28 in copper, TiN and AuAl₂, and in an earlier test by 38 in VN."}, "notes": ["The spectrum is that of independent particles, without local fields or spin–orbit coupling. The free electrons' damping isn't calculated, but taken as 0.1 eV. The transitions between bands are smeared by 0.1 eV, and their lifetimes, which would smooth peaks and dips, are left out.", "A reflectance is a flat surface's at normal incidence, and the colour is that of its mirror reflection in daylight. They and ε are means over polarisations. The film is free-standing and has that mean ε, and the sunlight is AM1.5G. The sphere is far smaller than the wavelength, and a value for a range is a mean over photon energy.", "The lowest plasmon is taken as the first energy at which ε₁ rises through zero with an ε₂ under 2, or under 5 if that zero is sharp. The strongest peak of energy loss can lie far higher. Over 8 eV ε₁ often grazes zero, so the plasmon can be many eV wide, and another zero could have counted. Its energy hasn't been tested against measurement."], "caution": "The crystal's structure or ground state is in some doubt; see the notes after the results.", "structure": {"cell": {"a": 13.646, "b": 4.289, "c": 7.312, "beta": 107.48}, "sites": [["Ag", "4i", 0.3965, 0, 0.3796], ["Au", "2a", 0, 0, 0], ["Ga", "4i", 0.0576, 0, 0.3737], ["Ga", "4i", 0.1746, 0, 0.8753], ["Ga", "4i", 0.2643, 0, 0.6023], ["Ga", "4i", 0.3823, 0, -0.0376]], "relaxed_in": "r²SCAN", "starting_structure": "a calculated one from the Alexandria database"}, "values": {"unscreened_plasma_energy_of_free_electrons_eV": 6.12, "least_unscreened_plasma_energy_over_polarisations_eV": 5.14, "polarisation_of_plasmon_and_onset": "in the direction in which the crystal conducts best", "lowest_plasmon_eV": 12.97, "interband_onset_eV": null, "reflectance_percent": {"450 nm": 75, "550 nm": 78, "633 nm": 77, "650 nm": 77}, "permittivity_at_633_nm": {"ε1": -24, "ε2": 29}, "interband_ε2": {"0.5 eV": 149, "0.75 eV": 92, "1 eV": 76, "1.25 eV": 55, "1.5 eV": 40, "2 eV": 28, "3 eV": 12, "5 eV": 3.3}, "plasmonic_quality_−ε1/ε2_at_633_nm": 0.85, "colour_CIELAB": {"L*": 90, "a*": -1, "b*": 1, "C*": 1}, "sunlight_absorbed_by_an_opaque_piece_percent": 21, "daylight_through_a_10_nm_film_percent": 13, "width_of_hyperbolic_range_eV": 0.0, "absorption_of_a_small_sphere_in_water_um2_per_um3": {"400 to 700 nm": 8.2, "700 to 1350 nm": 2.1}, "mean_interband_ε2_from_800_to_2500_nm": 77}, "ground_state": {"method": "r²SCAN", "program": "dft", "energy_above_hull_meV_per_atom": 105, "magnetic_order": "none"}, "notes_on_the_results": {"notes": ["The free electrons' plasma energy is 6.12 eV (7.1 at 14° from a, 5.9 along b and 5.1 at 31° from c). The plasmon is given for light polarised in the direction in which the crystal conducts best. With the transitions between bands, the lowest plasmon lies at 12.97 eV, where that polarisation's ε₁ rises through zero and ε₂, with the free electrons' part, is 0.57.", "For light polarised in the direction in which the crystal conducts best, the ε₂ of the transitions between bands is already over 1 at 0.3 eV, the lowest energy that is looked at, so no onset is given. A clear window, in which it stays under 1 just above the plasmon, is looked for only where the plasmon lies under 5 eV.", "At 633 nm, by axis, ε is −34 + 24i at 6° from a, −23 + 30i nearly perpendicular to the ab plane and −16 + 32i along b. Depending on the polarisation, the reflectance runs from 71 to 83%, a contrast of 13 points by the unrounded values.", "The absorption of a small sphere of it in water has no strong, clear peak between 0.5 and 5 eV, but rises to 122 μm² per μm³ by 5 eV. The sphere's plasmon needs ε₁ near −3.5 and a small ε₂.", "The remaining notes are on the crystal's structure and ground state.", "The crystal's relaxation moved far from the starting structure.", "Started from a learned potential's guess instead, DFT relaxes the crystal into another form, with space group Immm and 18.50 Å³ per atom, which is 8 meV per atom lower, and which the energy above the hull doesn't count."]}, "run_times": {"this_property": ["r²SCAN single point with independent-particle optics (11 atoms, 288 k-points, 143 bands, k·p interpolation between the k-points): 81 s on 16 vCPUs (Intel Xeon)."]}}